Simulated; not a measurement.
{"formula": "Fr2KAmF6", "space_group": "Fm-3m", "property": "orbital make-up of the electronic states", "method": {"name": "r²SCAN, with Löwdin's projections of the states", "program": "our DFT code", "known_error": "In our tests on 61 crystals, our DFT code and VASP agreed within 0.05 eV on a centre and 1 point on a share nine times in ten, but another choice of orbitals often changes a share by 10 to 60% of itself, and typically moves a centre by 0.1 eV, or by 0.3 for an early metal's d and 0.7 for a metal's p."}, "notes": ["Our DFT code projects the states on free atoms' orbitals, made orthogonal by Löwdin's method, and our own script averages over energy, so counts and shares are approximate.", "A shell's centre is the mean energy of the middle 80% of its filled states, over all its element's atoms, and its marks are the means around their 10% and 90% points. Its count includes its share of the bonds, so a formally empty shell has one too.", "What a shell has below the lowest energy that is counted, as in the 2s bands of N, O and F, is left out, so its count can be short.", "Energies are from the valence-band top, and states are counted down to −12 eV, or −17 for K 3p. A shell may have gaps between its marks, so its centre is a mean and needn't be a level. Weight in a distant band can pull a mark far out, and the centre too.", "In reality the 5f states of Am are much changed by spin–orbit coupling and by correlation, which are left out, so their figures are only a rough guide.", "The shares of the highest filled and the lowest empty state are means over any states that are degenerate with them. Those within 0.3 eV can differ, since a flatter band nearby can outweigh that state.", "The rest of the states lies in shells that aren't named, such as most elements' outer s, or in no orbital, as between the atoms. Most metals' empty p shells aren't projected on, so their neighbours' counts and shares take in part of that weight.", "The d shell of Am is wide enough to take in part of the neighbours' states, so its weight in the filled states can be too high.", "The remaining notes are on the crystal's structure and ground state.", "Nearly all the compounds of Am and Fr from which the hull is built are copies of like elements' compounds, so a missing competing phase is likelier than usual.", "A partly filled 5f shell has several states in r²SCAN, and a calculation can end in one that is up to 0.1 eV per atom above the lowest, with another gap and another ranking of the magnetic orders. In our tests against measurement, r²SCAN bound trivalent americium too weakly, by about 0.8 eV for each Am atom, and tetravalent by 0.4. So it can make americium divalent where it really isn't.", "The ground state's moments on americium are the spins alone, without the orbital moments that spin–orbit coupling brings. In trivalent americium, the usual kind, the orbital moment cancels the spin, so americium may really have no moment.", "r²SCAN puts the filled 5f levels of americium too high and the empty ones too low, so the real gap may be much wider than r²SCAN's, as it was by 1.5 to 2 eV in our tests of three dioxides.", "With spin–orbit coupling a gap in r²SCAN is usually too narrow, so it needn't be nearer the real one than the gap without.", "r²SCAN can choose the wrong magnetic order, or give one to a crystal that really has none."], "caution": "The crystal's structure or ground state is in some doubt; see the notes after the results.", "structure": {"cell": {"a": 9.677}, "sites": [["Fr", "8c", 0.25, 0.25, 0.25], ["K", "4a", 0, 0, 0], ["Am", "4b", 0.5, 0.5, 0.5], ["F", "24e", 0.2652, 0, 0]], "relaxed_in": "r²SCAN", "starting_structure": "a guess, made by putting other elements into another crystal's structure, with its cell estimated from like compounds, by learned potentials and a fit to DFT's volumes"}, "values": {"filled_shells": {"K 3p": {"electrons_per_atom": 6.0, "centre_eV": -12.91, "lower_mark_eV": -12.9, "upper_mark_eV": -12.9}, "Am 6d": {"electrons_per_atom": 1.0, "centre_eV": -5.54, "lower_mark_eV": -7.9, "upper_mark_eV": -4.9}, "Am 5f": {"electrons_per_atom": 6.2, "centre_eV": -0.51, "lower_mark_eV": -2.8, "upper_mark_eV": 0.0}, "F 2p": {"electrons_per_atom": 5.6, "centre_eV": -4.72, "lower_mark_eV": -5.4, "upper_mark_eV": -4.3}}, "shares_within_0.3_eV_of_the_valence_band_top_percent": {"Am 5f": 90, "F 2p": 8, "the rest": 2}, "shares_within_0.3_eV_of_the_conduction_band_bottom_percent": {"Am 5f": 91, "F 2p": 8, "the rest": 2}, "shares_of_the_highest_filled_state_percent": {"Am 5f": 90, "F 2p": 9, "the rest": 2}, "shares_of_the_lowest_empty_state_percent": {"Am 5f": 91, "F 2p": 7, "the rest": 2}, "other_spins_edge_below_the_valence_band_top_eV": 4.15, "other_spins_edge_above_the_conduction_band_bottom_eV": 1.76, "top_and_bottom_have_opposite_spins": false}, "ground_state": {"method": "r²SCAN", "program": "our DFT code", "energy_above_hull_meV_per_atom": 0, "magnetic_order": "ferromagnetic", "kind_of_order_is_decided_in_this_method": false}, "notes_on_the_results": {"notes": ["The highest energy at which K 3p holds most of the states is −12.88 eV, and the next band begins 4.70 eV above that.", "The remaining notes are on the crystal's structure and ground state.", "The magnetic order is undecided, since the lowest states are too close to rank with confidence.", "A distortion to a lower symmetry strains the crystal by up to 0.6% and shifts atoms by up to 0.07 Å, which is averaged out in the structure that is given."]}, "run_times": {"this_property": ["Our DFT code, r²SCAN single point with density of states (10 atoms, 6×6×6 k-mesh, 10×10×10 k-mesh for the density of states, spin-polarised): 50 s on 16 vCPUs (Intel Xeon)."]}}